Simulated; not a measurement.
{"formula": "SrNH", "space_group": "Pnma", "property": "point defect", "of": {"defect": "interstitial H"}, "method": {"name": "r²SCAN supercell at one k-point, searched from several starting structures in PBEsol, corrected for its size, and set against HSE06's band edges", "program": "VASP 6.6.1, with our DFT code for the band edges and the permittivity, and pydefect 0.10.1 for the correction", "known_error": "Hydrogen's levels were 0.07 eV from measured ones on average in eight semiconductors, though in wide gaps it came out deep where a shallow state is also seen; formation energies were 0.5 eV off for Schottky and Frenkel pairs, nearly all in halides, and a like calculation of neutral oxygen vacancies was 0.8 eV off."}, "notes": ["Charges from +1 to −1 were calculated, in a supercell of 72 atoms whose images lie 10.2 Å apart. There, at one mean-value k-point, away from Γ, VASP relaxed ten defect structures with PBEsol, and then, with r²SCAN, the best at each charge that the defect held. A relaxation stops, often at its first step in the second functional, once it is predicted to gain under 4 meV more in the first or 8 meV in the second, and that gain is counted. One that runs out of steps may have up to 50 meV left. The size correction (after Kumagai and Oba) uses a static permittivity of 18 to 45 by axis.", "Only its likeliest places were calculated, so a lower one may have been missed. Only the nearest neighbours are listed, so longer bonds may be left out. HSE06 often makes so wide a gap too narrow, by a few tenths of an eV or, in the widest, by over 2 eV, so levels may lie further from one edge or both than is given, and one just inside the true gap may be missed. The edges' error also passes into the formation energies of charged states, and of those with a shallow or localised carrier.", "The remaining notes are on the crystal's structure and ground state.", "The gap in r²SCAN is typically 20 to 30% too narrow, by our tests."], "caution": "Some of these results are doubtful; see the notes after them.", "values": {"host_band_gap_eV": 3.17, "stable_charges": [1, -1], "further_charges_may_be_stable": true, "transition_levels": [{"charges": "+1/-1", "above_valence_band_eV": 2.22, "below_conduction_band_eV": 0.96}], "formation_energy_with_fermi_level_at_valence_band_top_eV": {"+1": -0.96, "-1": 3.48}, "formation_energy_with_fermi_level_in_mid_gap_eV": 0.63, "growth_for_these_energies": {"favours_the_defect": "most", "chemical_potentials_from_elements_at_0_K_eV": {"H": -0.71}, "in_equilibrium_with": ["H₂ gas at 1000 K and 1 bar"]}, "opposite_growth": {"chemical_potentials_from_elements_at_0_K_eV": {"H": -0.83}, "in_equilibrium_with": ["N₂ gas at 1000 K and 1 bar", "solid Sr₂NH from the Materials Project"], "adds_to_formation_energy_eV": 0.12}}, "structure": {"cell": {"a": 7.535, "b": 3.945, "c": 5.6}, "sites": [["Sr", "4c", 0.1472, 0.25, 0.1918], ["N", "4c", 0.1156, 0.25, 0.7371], ["H", "4c", 0.018, 0.25, 0.6084]], "relaxed_in": "r²SCAN", "starting_structure": "a calculated one from the Materials Project"}, "ground_state": {"method": "r²SCAN", "program": "our DFT code", "energy_above_hull_meV_per_atom": 0, "magnetic_order": "none"}, "notes_on_the_results": {"notes": ["Aligned by the mean electrostatic potential, HSE06's valence-band top lies 0.55 eV below r²SCAN's, and its conduction-band bottom 0.23 eV above r²SCAN's, whose gap is 2.38 eV with the supercell's settings. Unless it is said below, a deep level stays put while those edges move, so its depth changes by that edge's shift.", "The level (+1/−1) is where those two charges cross, but the charge 0 may be stable between them, since the search for a trapped electron found only one that has at most a quarter of its orbital on any one atom, and whose depth this method can't give. The charge of −1 may not be stable at all, since the state at a charge of 0 may lie lower.", "At a charge of +1, it has 1 N at 1.03 Å, and one H atom has moved 0.7 Å away from it. At a charge of −1, it has 3 H at 1.47 to 1.67 Å and 1 Sr at 2.27 Å, and 2 H atoms have moved 0.8 Å towards it.", "These further numbers aren't settled. At a charge of 0 the search for a trapped electron found one that is bound by 0.17 eV, but only 17% of it lies on its leading atom. The distortion that traps the electron costs 0.94 eV, so that its light would peak at 2.06 eV.", "H₂ and N₂ are taken as no richer than at 1000 K and 1 bar, and all else is at 0 K. With the Fermi level less than 0.96 eV above the valence-band top its energy is below zero, so it would form until it had pushed the Fermi level back.", "The remaining notes are on the crystal's structure and ground state.", "Learned potentials relaxed some other structures of this formula and put them higher, and DFT didn't calculate them, so one may still be lower."]}, "run_times": {"this_property": ["Our DFT code, r²SCAN single point (12 atoms, 48 k-points): 6 s on 4 vCPUs (Intel Xeon).", "Our DFT code, HSE06 single point with band energies (12 atoms, 64 k-points, bands at 1 k-point): 32 s on 16 vCPUs (AMD EPYC).", "Our DFT code, r²SCAN single point with band energies (12 atoms, 108 k-points, bands at 4 k-points): 8 s on 4 vCPUs (Intel Xeon).", "Our DFT code, r²SCAN DFPT Γ-point phonons, permittivity and Born charges with their ground state (12 atoms, 96 k-points, further k-points of its own for the field's response): 24 s on 16 vCPUs (AMD EPYC).", "pydefect, finite-size charge corrections, 21 runs: 1 to 5 s each on 4 vCPUs, summing to 62 s.", "Its runs, timed or not, include those on the perfect crystal, and any on an element, but not those behind its hull of competing phases."]}}